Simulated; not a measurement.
{"film": "amorphous Al₃O₃N", "gas": "O₂", "method": "Plane-wave PAW DFT in VASP 6.6.1, at Γ, in fixed periodic cells with one neutral molecule or atom of the gas. The learned potential PET-MAD-S 1.6, with D3, proposed the sites and paths, and chose the optimiser's steps. It knows no spin, so it was shown N₂ in place of O₂. The search can therefore miss places where O₂ takes an electron from the film or reacts with it. Any structure here was then relaxed on r²SCAN+rVV10's own forces, with a cutoff of 400 eV and VASP's standard PAW datasets for most non-metals. Those settings also gave the vibrations, and leave multiple bonds such as N₂'s about 1% too long. Energies are single points at those structures, with more accurate datasets and a cutoff of 600 eV, in r²SCAN+rVV10, rev-vdW-DF2, PBE0-D3(BJ) and r²SCAN. The last lacks long-range dispersion, and any of them may prefer another site or path than the first's. O₂ is held in its triplet. Energies have no zero-point or thermal term, unless they say so.", "cells": "The film is modelled by 6 periodic cells, with no surface, which were chosen from 12 for a low energy and a wide gap. First the learned potential PET-MAD-S 1.6 quenched them from the melt at a median of about 60 K/ps, with springs to keep hot anions from pairing. r²SCAN, in an earlier build of our DFT code, then aged each by keeping whichever of over 100 local disturbances lowered it, and r²SCAN+rVV10 relaxed it to zero stress. This case tried 5 of them, with their atoms relaxed again in VASP.", "check_against_measurements": "This case has no verdict of its own. r²SCAN+rVV10's medians, with zero-point energy, were compared with measurements by marks that were set beforehand. Plain, melt-quenched amorphous SiO₂ passes, against silica glass. For He, Ne, H₂, O₂, Ar and N₂ the barriers to diffusion are off by 0.11 eV (14%) on average, and the permeabilities, at 200 to 1,000 °C, by a factor of 5. With Kr too, the permeabilities' activation energies are off by 0.16 eV (19%). Ar's barriers are too high, and O₂'s and N₂'s too low. SiO₂ of ordinary density that was built by bond switching is too open: its permeabilities are about 30 times too high, and their activation energies just miss their mark of 25%. A looser set of four barriers to diffusion, whose real films may differ from these cells, is off by 44%, and misses its mark of 35%. He's in amorphous ZrSiO₄ is within 1%, and water's is too low by under 10% in SiO₂ and by about a quarter in porous SiCOH, but H₂'s in hydrogenated carbon is six times too high. Against membranes that probably have pores or defects, with no mark, the activation energies of He and H₂ in SiC:H are six to eight times too high, and in the most methylated SiCOH, He's is about 20% too high and CO₂'s a third of the measured one. So a deposited film may pass a gas far more easily than these cells do.", "known_errors": "These are of the barrier to permeation in r²SCAN+rVV10, with percentages of the values' mean size. A case's cells scatter by 0.42 eV (37%) on average, as a standard deviation, so a median of five is itself rough. In cells of 22 films, nearly all of light elements, eight k-points or single points in a second code (our DFT code) each moved it by under 0.01 eV (under 1%) on average. Relaxing at the final settings moved it by 0.02 eV (1%), mostly through one cell that fell by a fifth. In the learned potential, eight copies of the cell with one molecule lowered it by 0.04 eV (3%) on average, and by up to 0.12 eV, in the 20 that converged. A harder search from another seed gave the same value, to 0.03 eV, in 24 of 28 cells, a lower one in two, a higher one in one, and no path in one. ", "film_alone": {"atoms_in_a_cell": {"Al": 48, "N": 16, "O": 48}, "density_g_per_cm3": 3.17, "median_gap_at_Γ_eV": {"r²SCAN+rVV10": 3.64, "rev-vdW-DF2": 3.13, "PBE0-D3(BJ)": 5.35, "r²SCAN": 3.71}}, "definitions": "A cell's path is the lowest that was found on which the gas can go on without end, in any one direction, through the periodic film. A window is a narrow place between two voids, and a top is a maximum of the energy along a path. The barrier to permeation is the highest top's energy minus the free gas's, and is negative where the whole path lies below that. The barrier to diffusion is that top's energy minus the cell's lowest site's, for a gas that has come to equilibrium among the sites. The gas has to stay whole, with no new covalent bond, though it may bind to a metal's ion, and H₂O, NH₃, HF and H₂ to any cation. Nothing here includes pinholes, cracks, grain boundaries, pores wider than a cell or transport after a reaction, any of which can carry far more in a real film. The potential searched the windows, dropping any hop in which the gas reacts, and it alone shows that a path joins up. DFT converged those of its tops that could be the highest, and their rivals, and then relaxed to both sides of the highest. A ring is a loop of the film's bonds at that top. The gas is followed in straight lines from the top to the minima on both sides, and may cross the smallest ring well before or after the top, which counts only if that ring is still whole. A larger ring is also named if one was found around the gas at the top. A top's lowest vibration is taken for the one along the path, and is left out. The gas's vibrations are harmonic, with the film held. One whose force constant is negative or under 0.05 eV/Å² is listed as soft, and is raised to that wherever it's used. The film's strain energy is that of its atoms as they stand, with the gas taken away, minus the relaxed film's. Two of the film's atoms count as bonded up to 0.33 Å beyond their covalent radii's sum, but not a metal to a metal, Si or Ge, nor two cations that only share an edge. A bond is listed as broken or made only if their distance also changes by more than 0.5 Å.", "cells_with_a_value": 4, "doubts": ["Some of these results are doubtful; see the notes after them."], "median_barrier_to_permeation_eV": {"r²SCAN+rVV10": 4.49, "rev-vdW-DF2": 4.41, "PBE0-D3(BJ)": 4.94, "r²SCAN": 4.81}, "methods_with_dispersion_agree_on_that": {"on_the_sign": true, "spread_eV": 0.53, "as_a_percent_of_r²SCAN+rVV10's": 12}, "median_barrier_to_diffusion_eV": {"r²SCAN+rVV10": 3.3, "rev-vdW-DF2": 3.17, "PBE0-D3(BJ)": 3.37, "r²SCAN": 3.28}, "r²SCAN+rVV10's_medians_with_the_gas's_zero-point_energy_eV": {"permeation": 4.54, "diffusion": 3.29}, "rough_permeability": {"about": "By transition-state theory at each cell's highest top alone: (kT/h) × (q_top/q_gas) × exp(−E/kT) × L²/(3V) ÷ RT. E is the barrier to permeation with no zero-point energy, L the path's repeat and V the cell's volume. q_top is the partition function of the gas's vibrations there, less the lowest, and q_gas the free ideal gas's in a unit volume, both from the bottoms of their wells. Every method takes r²SCAN+rVV10's vibrations. For a dilute gas, the flux through a film is this times the difference in pressure, divided by the thickness. It leaves out other paths and tops, tunnelling, the film's own motion and any change in the film on heating. It's therefore uncertain by a power of ten at best, and by many where the barrier is high, the film is cold or the cells differ.", "median_log10_of_mol_per_m_s_Pa": {"25 °C": {"r²SCAN+rVV10": -92.6, "rev-vdW-DF2": -91.3, "PBE0-D3(BJ)": -100.3, "r²SCAN": -98.1}, "200 °C": {"r²SCAN+rVV10": -64.3, "rev-vdW-DF2": -63.5, "PBE0-D3(BJ)": -69.2, "r²SCAN": -67.8}, "400 °C": {"r²SCAN+rVV10": -49.9, "rev-vdW-DF2": -49.3, "PBE0-D3(BJ)": -53.3, "r²SCAN": -52.3}}, "r²SCAN+rVV10's_in_each_cell": {"25 °C": [-87.2, -76.1, -98.1, -104.4], "200 °C": [-60.8, -53.9, -67.8, -71.8], "400 °C": [-47.4, -42.6, -52.4, -55.2]}}, "by_cell": {"cell 1": {"search": "The potential tried 72 windows and relaxed 110 hops among 57 sites, in 44,088 force calls. The path repeats after 10.4 Å. DFT was run at 2 of its 13 tops, and at 2 of rival paths.", "highest_top": {"energy_above_the_free_gas_eV": {"r²SCAN+rVV10": 4.18, "rev-vdW-DF2": 4.09, "PBE0-D3(BJ)": 4.58, "r²SCAN": 4.5}, "r²SCAN+rVV10": {"it_is": "a converged saddle", "zero-point_energy_above_the_free_gas's_eV": 0.05, "gas's_wavenumbers_per_cm": [200, 300, 340, 420, 1220], "gas's_bonds_Å": [1.278], "nearest_contacts_Å": "O···Al 2.03, O···O 2.28, O···O 2.34, O···N 2.35, O···O 2.39, O···O 2.46", "gas's_Bader_charge": -0.47, "gas's_share_of_its_free_spin": 0.78, "from_its_centre_to_the_untouched_film's_nearest_atom_Å": 1.4, "film's_largest_move_Å": "Al 1.13", "film's_strain_energy_eV": 2.53, "part_of_that_which_stays_once_the_film_is_relaxed_without_the_gas_eV": 0.84, "film's_bonds_changed": {"broken": {"Al–O": 3}, "made": {"Al–O": 2}}, "gas's_atoms_from_its_centre_Å": "O -0.26 0.00 0.58; O 0.26 0.00 -0.58", "film's_atoms_within_4_Å_of_that_centre": "O -1.69 -1.26 -0.68; Al 1.14 -0.88 1.76; O 1.27 -1.97 0.32; O 1.82 0.85 1.25; N 0.06 2.33 -0.79; Al -0.49 -2.41 -0.35; Al 1.30 2.41 0.53; Al -1.42 2.39 0.53; O -1.22 1.68 2.10; Al -3.03 -0.39 0.00; O -2.75 1.43 -0.20; Al 0.80 1.77 -2.46; O -0.01 -1.92 2.73; O 0.89 0.30 -3.45; O -0.22 -3.04 -2.01; Al 3.55 0.99 0.76; O -1.86 0.00 -3.28; O 2.58 1.55 -2.28; Al 3.11 -2.35 0.15; O -1.21 -3.65 0.66; O 2.42 -0.74 3.06; O 0.58 3.62 1.56"}}, "barrier_to_diffusion_eV": {"r²SCAN+rVV10": 3.08, "rev-vdW-DF2": 2.92, "PBE0-D3(BJ)": 3.1, "r²SCAN": 3.08}}, "cell 2": {"search": "The potential tried 72 windows and relaxed 97 hops among 65 sites, in 50,819 force calls. The path repeats after 10.4 Å. DFT was run at 1 of its 6 tops, and at 11 of rival paths. It found a dip beside the highest, and so searched on beyond that.", "highest_top": {"energy_above_the_free_gas_eV": {"r²SCAN+rVV10": 3.52, "rev-vdW-DF2": 3.31, "PBE0-D3(BJ)": 4.07, "r²SCAN": 3.86}, "r²SCAN+rVV10": {"it_is": "a converged saddle", "zero-point_energy_above_the_free_gas's_eV": 0.05, "gas's_wavenumbers_per_cm": [270, 310, 360, 400, 1100], "gas's_bonds_Å": [1.314], "nearest_contacts_Å": "O···Al 2.01, O···O 2.20, O···N 2.23, O···O 2.36, O···O 2.38, O···O 2.43", "gas's_Bader_charge": -0.64, "gas's_share_of_its_free_spin": 0.7, "from_its_centre_to_the_untouched_film's_nearest_atom_Å": 1.08, "film's_largest_move_Å": "O 2.10", "film's_strain_energy_eV": 2.85, "film's_bonds_changed": {"broken": {"Al–O": 2}, "made": {"Al–O": 3}}, "gas's_atoms_from_its_centre_Å": "O -0.23 0.05 -0.61; O 0.23 -0.05 0.61", "film's_atoms_within_4_Å_of_that_centre": "Al -1.19 1.81 -0.78; O 2.01 -1.12 -0.13; O -1.22 1.75 1.06; N 1.81 1.49 0.89; Al -0.49 -2.41 -0.51; O -0.05 -2.38 1.26; Al 0.35 2.58 1.18; Al 2.30 -0.53 -1.77; O -1.97 0.74 -2.09; O -2.38 -0.91 1.52; Al 2.75 -0.11 1.13; Al 1.81 2.20 -0.93; O -2.10 -1.93 -0.96; N 0.26 3.14 -0.64; Al -1.17 -1.66 2.53; Al -2.38 0.86 2.17; N 1.95 1.18 -2.44; O 0.24 -2.72 -2.05; O -0.85 -0.16 3.40; Al -2.96 -0.76 -2.05; Al 1.63 -2.78 1.91; Al -3.56 -1.71 0.46"}}, "barrier_to_diffusion_eV": {"r²SCAN+rVV10": 1.75, "rev-vdW-DF2": 1.59, "PBE0-D3(BJ)": 1.84, "r²SCAN": 1.77}, "the_step_across_that_top_in_r²SCAN+rVV10": {"gas's_move_Å": 1.1, "film's_largest_move_Å": 0.9, "top_above_the_minima_on_its_two_sides,_at_the_relaxations'_settings_eV": [0.9, 0.76]}}, "cell 3": {"search": "The potential tried 71 windows and relaxed 137 hops among 65 sites, in 73,497 force calls. The path repeats after 10.4 Å. DFT was run at 1 of its 20 tops, and at 15 of rival paths.", "highest_top": {"energy_above_the_free_gas_eV": {"r²SCAN+rVV10": 4.8, "rev-vdW-DF2": 4.72, "PBE0-D3(BJ)": 5.31, "r²SCAN": 5.12}, "r²SCAN+rVV10": {"it_is": "a converged saddle", "zero-point_energy_above_the_free_gas's_eV": 0.06, "gas's_wavenumbers_per_cm": [290, 330, 400, 510, 1020], "gas's_bonds_Å": [1.343], "nearest_contacts_Å": "O···Al 1.93, O···O 2.03, O···N 2.25, O···O 2.27, O···N 2.32, O···Al 2.32", "gas's_Bader_charge": -0.78, "gas's_share_of_its_free_spin": 0.62, "from_its_centre_to_the_untouched_film's_nearest_atom_Å": 1.4, "film's_largest_move_Å": "Al 1.11", "film's_strain_energy_eV": 2.61, "part_of_that_which_stays_once_the_film_is_relaxed_without_the_gas_eV": 0.29, "film's_bonds_changed": {"broken": {"Al–O": 2}, "made": {"Al–O": 2}}, "gas's_atoms_from_its_centre_Å": "O -0.01 0.61 -0.28; O 0.01 -0.61 0.28", "film's_atoms_within_4_Å_of_that_centre": "O 0.40 1.25 1.61; Al 1.65 -0.38 1.28; O 2.10 -0.12 -0.67; Al -0.62 -0.91 -1.93; Al -2.40 -0.39 0.13; N -2.02 0.83 -1.28; N -1.70 -1.93 -0.57; O -2.15 0.36 1.71; O 0.07 0.50 -2.88; Al -0.61 0.44 2.90; O 0.79 -2.02 -2.17; Al 2.70 1.55 -0.58; O 2.01 -2.15 1.27; Al 2.47 -1.44 -1.69; O 2.97 0.86 1.23; N 1.01 -0.47 3.16; Al 0.71 2.94 1.55; Al -0.97 1.96 -2.62; Al -2.40 2.45 -0.34; O -1.34 3.07 0.88; O 1.76 3.08 0.11; Al -0.96 -3.53 -0.04; O 2.25 1.95 -2.35; O -0.62 -3.40 1.72; Al 1.69 0.70 -3.43"}}, "barrier_to_diffusion_eV": {"r²SCAN+rVV10": 3.51, "rev-vdW-DF2": 3.43, "PBE0-D3(BJ)": 3.64, "r²SCAN": 3.48}}, "cell 4": {"search": "The potential tried 73 windows and relaxed 124 hops among 69 sites, in 62,066 force calls. The path repeats after 10.8 Å. DFT was run at 1 of its 14 tops, and at 9 of rival paths.", "highest_top": {"energy_above_the_free_gas_eV": {"r²SCAN+rVV10": 5.18, "rev-vdW-DF2": 5.07, "PBE0-D3(BJ)": 5.58, "r²SCAN": 5.51}, "r²SCAN+rVV10": {"it_is": "a converged saddle", "zero-point_energy_above_the_free_gas's_eV": 0.06, "gas's_wavenumbers_per_cm": [270, 300, 370, 510, 1120], "gas's_bonds_Å": [1.323], "nearest_contacts_Å": "O···O 1.98, O···Al 2.17, O···O 2.24, O···Al 2.26, O···O 2.27, O···O 2.32", "gas's_Bader_charge": -0.75, "gas's_share_of_its_free_spin": 0.65, "from_its_centre_to_the_untouched_film's_nearest_atom_Å": 1.22, "film's_largest_move_Å": "Al 1.01", "film's_strain_energy_eV": 3.07, "film's_bonds_changed": {"broken": {"Al–O": 2}, "made": {"Al–O": 1}}, "gas's_atoms_from_its_centre_Å": "O -0.61 0.25 -0.02; O 0.61 -0.25 0.02", "film's_atoms_within_4_Å_of_that_centre": "Al -0.60 -1.55 1.26; O 0.95 -1.14 -1.71; O 0.02 -0.20 2.26; O -0.33 1.58 -1.79; Al 0.22 2.41 -0.22; O -1.90 -1.63 0.05; Al 1.64 0.56 1.87; O 1.81 1.79 0.45; Al 0.82 0.41 -2.55; O 0.72 -2.64 0.82; N -0.79 2.51 1.37; Al -1.11 1.13 2.56; Al 0.56 -2.80 -1.07; Al -2.08 1.89 -1.90; Al -3.14 -0.99 -1.02; O -2.72 0.88 1.97; Al 3.14 1.59 -0.72; N 2.39 1.43 -2.41; O 3.27 -0.20 1.94; O -1.58 -3.01 1.87; Al -2.78 2.56 0.97; N -3.40 0.62 -1.88"}}, "barrier_to_diffusion_eV": {"r²SCAN+rVV10": 4.2, "rev-vdW-DF2": 3.86, "PBE0-D3(BJ)": 4.18, "r²SCAN": 4.2}, "the_step_across_that_top_in_r²SCAN+rVV10": {"gas's_move_Å": 3.1, "film's_largest_move_Å": 0.9, "smallest_ring_found_that_the_gas_passes_through": "Al₅O₅", "top_above_the_minima_on_its_two_sides,_at_the_relaxations'_settings_eV": [2.06, 2.02]}}}, "notes_on_the_results": {"doubts": ["The gas broke up or bonded to the film in r²SCAN+rVV10's runs at 33 of 70 sites and tops. Those runs are left out. Many starts force it into tight places, so that share isn't a likelihood. Such a reaction could hold it more tightly, or carry it through in another form. A path also has to go round any hop in which it reacts, which can make the barrier far higher.", "There is no value in cell 5. r²SCAN+rVV10 was run at 16 of the proposed tops, which left no path whose highest top it had converged. The gas reacted at 8.", "A cell with no path may be one of the higher ones, which would leave the medians too low.", "In r²SCAN+rVV10 the gas reacts with the film on its way down from cell 1's highest top. That top is still counted, but the gas wouldn't stay whole on that path.", "At cell 1's highest top, the gas has taken 0.5 of an electron, so it's partly an ion, which semilocal functionals tend to favour.", "At cell 1's highest top, some of the gas's spin has passed to the film.", "At cell 1's lowest site, the gas has taken 0.3 of an electron, so it's partly an ion, which semilocal functionals tend to favour.", "At cell 1's lowest site, r²SCAN+rVV10's gap is only 0.17 eV, so another electronic state may be lower.", "At cell 2's highest top, the gas has taken 0.6 of an electron, so it's partly an ion, which semilocal functionals tend to favour.", "At cell 2's highest top, some of the gas's spin has passed to the film.", "In r²SCAN+rVV10 the gas stops in a dip beside cell 2's highest top, and the top beyond that dip wasn't found, so the value is only a lower bound for that path.", "At cell 2's lowest site, the gas has taken 0.6 of an electron, so it's partly an ion, which semilocal functionals tend to favour.", "At cell 2's lowest site, some of the gas's spin has passed to the film.", "In r²SCAN+rVV10 the gas reacts with the film on its way down from cell 3's highest top. That top is still counted, but the gas wouldn't stay whole on that path.", "At cell 3's highest top, the gas has taken 0.8 of an electron, so it's partly an ion, which semilocal functionals tend to favour.", "At cell 3's highest top, some of the gas's spin has passed to the film.", "The search in cell 3 stopped at its limit, so a lower path is more likely to have been missed there.", "At cell 3's lowest site, the gas has taken 0.3 of an electron, so it's partly an ion, which semilocal functionals tend to favour.", "At cell 4's highest top, the gas has taken 0.8 of an electron, so it's partly an ion, which semilocal functionals tend to favour.", "At cell 4's highest top, some of the gas's spin has passed to the film.", "The search in cell 4 stopped at its limit, so a lower path is more likely to have been missed there.", "At cell 4's lowest site, the gas has taken 1.0 of an electron, so it's partly an ion, which semilocal functionals tend to favour.", "At cell 4's lowest site, some of the gas's spin has passed to the film."]}, "run_times": ["r²SCAN+rVV10 relaxation and vibrations of the free gas, in VASP (2 atoms): 442 s on 16 vCPUs (AMD EPYC).", "single points in r²SCAN+rVV10, then rev-vdW-DF2, then r²SCAN, then PBE0-D3(BJ), in VASP, 15 runs (2 to 114 atoms): 340 to 3,871 s each on 16 vCPUs (AMD EPYC, Intel Xeon).", "r²SCAN+rVV10 relaxation of the film alone, in VASP, 13 runs (112 atoms): 139 to 1,178 s each on 16 vCPUs (AMD EPYC).", "the search for sites and paths with the learned potential PET-MAD-S 1.6, 5 runs (114 atoms): 7,325 to 11,311 s each on 16 vCPUs (AMD EPYC).", "r²SCAN+rVV10 relaxation of the gas at a site, in VASP, 12 runs (114 atoms): 369 to 6,607 s each on 16 vCPUs (AMD EPYC, Intel Xeon).", "r²SCAN+rVV10 search for the saddle at a top, in VASP, 60 runs (114 atoms): 302 to 11,310 s each on 16 vCPUs (AMD EPYC, Intel Xeon).", "r²SCAN+rVV10 relaxations from both sides of the highest top, in VASP, 4 runs (114 atoms): 1,445 to 4,475 s each on 16 vCPUs (AMD EPYC, Intel Xeon).", "single points in r²SCAN+rVV10, in VASP, 9 runs (112 atoms): 174 to 329 s each on 16 vCPUs (AMD EPYC, Intel Xeon).", "r²SCAN+rVV10 vibrations of the gas in the held film, in VASP, 9 runs (114 atoms): 895 to 2,198 s each on 16 vCPUs (AMD EPYC, Intel Xeon)."]}